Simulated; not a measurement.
{"formula": "C10H12CdN4O4", "space_group": "P-1", "property": "point defect", "of": {"defect": "O vacancy", "site": ["O", "2i", 0.133, 0.2934, 0.8931]}, "method": {"name": "DD-RSH-CAM supercell at one k-point, with the atoms held where r²SCAN+rVV10 left them after a search in PBEsol, and corrected for its size", "program": "VASP 6.6.1, with our DFT code for the band gap and the permittivities, and pydefect 0.10.1 for the correction", "known_error": "Seven anion vacancies' levels were 0.2 eV from measured ones on average."}, "notes": ["Charges from +2 to −2 were calculated, in a supercell of 93 atoms whose images lie 9.7 Å apart. There, at one mean-value k-point, away from Γ, VASP relaxed twelve defect structures with PBEsol, and then, with r²SCAN+rVV10, the best at each charge that the defect held. A relaxation stops, often at its first step in the second functional, once it is predicted to gain under 4 meV more in the first or 8 meV in the second, and that gain is counted. One that runs out of steps may have up to 50 meV left. The size correction (after Kumagai and Oba) uses a static permittivity of 3.1 to 4.7 by axis. Of two sites it is on the one that is lowest at a charge of 0, by 0.21 eV in PBEsol. Its other charges were started only there, and on another site its levels may differ.", "Only the nearest neighbours are listed, so longer bonds may be left out.", "In our tests on nine oxides of Zn, Cd or main-group metals, DD-RSH-CAM's gap was always wider than the measured one, by 0.7 eV on average. So this gap may be too wide, and levels may lie nearer one edge or both than is given.", "The remaining notes are on the crystal's structure and ground state.", "The gap in r²SCAN+rVV10 is typically 20 to 30% too narrow, by our tests."], "caution": "Some of these results are doubtful; see the notes after them.", "structure": {"cell": {"a": 5.011, "b": 6.731, "c": 10.36, "alpha": 74.21, "beta": 84.81, "gamma": 68.72}, "sites": [["Cd", "1a", 0, 0, 0], ["C", "2i", 0.0427, 0.0159, 0.4304], ["C", "2i", 0.0324, 0.0615, 0.669], ["C", "2i", 0.2157, 0.133, 0.3636], ["C", "2i", 0.3647, 0.319, 0.9058], ["C", "2i", 0.456, 0.4723, 0.7907], ["O", "2i", 0.133, 0.2934, 0.8931], ["O", "2i", 0.4786, 0.7725, 0.9891], ["N", "2i", 0.0842, 0.0047, 0.2141], ["N", "2i", 0.2334, 0.1225, 0.2355], ["H", "2i", 0.1632, 0.1607, 0.6626], ["H", "2i", 0.3289, 0.6403, 0.7959], ["H", "2i", 0.3246, 0.2211, 0.3983], ["H", "2i", 0.3483, 0.1813, 0.1542], ["H", "2i", 0.3183, 0.5534, 0.2013], ["H", "2i", 0.5922, 0.5469, 0.3049]], "relaxed_in": "r²SCAN+rVV10", "starting_structure": "a measured one from the Crystallography Open Database"}, "values": {"host_band_gap_eV": 6.76, "stable_charges": [2, 0, -1], "transition_levels": [{"charges": "+2/0", "above_valence_band_eV": 2.84, "below_conduction_band_eV": 3.92}, {"charges": "0/-1", "above_valence_band_eV": 5.38, "below_conduction_band_eV": 1.38}]}, "ground_state": {"method": "r²SCAN+rVV10", "program": "our DFT code", "energy_above_hull_meV_per_atom": 179, "magnetic_order": "none"}, "notes_on_the_results": {"notes": ["VASP then ran DD-RSH-CAM on five of the defect's structures and on the perfect cell, with the atoms held. Those are the states that were stable in r²SCAN or might become so, and the hybrid hasn't tested any other charge. The valence-band top is the perfect cell's highest level, moved by r²SCAN's step from its k-point to the true top, and the gap of 6.8 eV is DD-RSH-CAM's by our DFT code. DD-RSH-CAM's share of exact exchange falls from 100% at short range to 38% at long range, which is the inverse of the crystal's electronic permittivity, and is half way between at 0.4 Å.", "As the Fermi level rises through the gap, the defect's charge goes from +2 to 0, then −1. (+2/0) lies 2.84 eV above the valence-band top and 3.92 eV below the conduction-band bottom. It takes more than one electron at once (negative U), and there the charge +1 lies 0.48 eV higher. (0/−1) lies 5.38 eV above the valence-band top and 1.38 eV below the conduction-band bottom.", "Counting from the valence-band top, the study from r²SCAN+rVV10's energies, in HSE06's gap of 4.9 eV, has (+2/0) at 1.63 eV; (0/−1) at 4.15 eV. That puts (+2/0) 3.30 eV and (0/−1) 0.78 eV below HSE06's conduction-band bottom.", "At a charge of 0, one H atom nearby moves 1.0 Å towards the site, and then has 1 C at 1.10 Å, while 2 other H atoms move 0.8 to 0.9 Å towards the site. At a charge of −1, with one unpaired electron and 71% of the atoms' spin on one C, one H atom nearby moves 1.4 Å, and then has 1 C at 1.10 Å, while one other H atom moves 1.3 Å, and one H and one O have formed a bond of 1.04 Å. At a charge of +2, one C atom nearby moves 1.5 Å away from the site, and then has 2 O at 1.22 to 1.39 Å and 1 C at 1.47 Å.", "At a charge of −1, DD-RSH-CAM leaves a force of 2.0 eV/Å, net of any in the perfect cell, on an atom, so that state might gain up to some tenths of an eV by relaxing.", "At a charge of +2 and 0 at least one starting structure didn't settle, or rearranged the whole cell, and is left out.", "The remaining notes are on the crystal's structure and ground state.", "Its volume ends 7% smaller and its cell's b ends 7% shorter than in the measured structure from which it began. The calculation leaves out thermal and zero-point expansion."]}, "run_times": {"this_property": ["Our DFT code, r²SCAN DFPT permittivity and Born charges with their ground state (31 atoms, 30 k-points, further k-points of its own for the field's response): 20 s on 16 vCPUs (Intel Xeon).", "Our DFT code, RPA@r²SCAN dielectric matrix at one q-point with its ground state (31 atoms, 4 k-points, 1,307 empty bands, 150 eV screening cutoff): 80 s on 16 vCPUs (Intel Xeon).", "Our DFT code, DD-RSH-CAM single point (31 atoms, 24 k-points): 95 s on 16 vCPUs (Intel Xeon).", "Our DFT code, DD-RSH-CAM's screened stand-in single point with band energies (31 atoms, 24 k-points, bands at 1 k-point): 1.8 min on 16 vCPUs (Intel Xeon).", "Our DFT code, r²SCAN single point (31 atoms, 30 k-points): 12 s on 4 vCPUs (AMD EPYC).", "Our DFT code, r²SCAN single point (31 atoms, 144 k-points): 13 s on 16 vCPUs (AMD EPYC).", "Our DFT code, r²SCAN single point with band energies, 2 runs (31 atoms, 30 k-points): 7 s (bands at 29 k-points) and 16 s (bands at 129 k-points) on 16 vCPUs (AMD EPYC).", "Our DFT code, HSE06 single point with band energies (31 atoms, 24 k-points, bands at 1 k-point): 2.2 min on 16 vCPUs (Intel Xeon).", "Our DFT code, r²SCAN single point with band energies (31 atoms, 72 k-points, bands at 4 k-points): 10 s on 16 vCPUs (Intel Xeon).", "Our DFT code, r²SCAN DFPT Γ-point phonons, permittivity and Born charges with their ground state (31 atoms, 30 k-points, further k-points of its own for the field's response): 81 s on 16 vCPUs (Intel Xeon).", "pydefect, finite-size charge corrections, 19 runs: 2 to 3 s each on 4 vCPUs, summing to 40 s.", "Its runs, timed or not, include those on the perfect crystal, and the semilocal search for the defect's structures."]}}